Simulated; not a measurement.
{"title": "Electromigration barriers: the Si adatom on Pd2Si(11-21)", "crystal": {"formula": "Pd2Si", "structure": "Fe2P type", "space group": "P-62m (189)", "r²SCAN conventional cell's edges in Å, and its angles": [6.471, 6.471, 3.501, 90.0, 90.0, 120.0]}, "face": "A bare cut whose top atoms have shifted to the lowest form that was found within its own cell, 0.006 J/m² under the relaxed ideal cut in r²SCAN. The learned potentials PET-MAD and PET-OMat proposed such forms, and DFT relaxed their lowest few. There was no search for a wider reconstruction or for segregation. It has Pd and Si outermost. The face was chosen before that search, among relaxed ideal cuts. Of this plane's 4 cuts this was the lowest in r²SCAN, at the exact composition. Of the 5 densest lattice planes that were compared, this had the lowest r²SCAN surface energy, as the mean of a cut's two sides. Those cuts are all between whole layers. A face with only part of its top layer wasn't among them, and can be lower.", "method": "Plane-wave PAW DFT, in a periodic slab of 108 atoms, 8.0 Å thick, with its lowest layers held, about 15 Å of vacuum and a dipole correction, at the perfect crystal's lattice at 0 K, with no spin–orbit coupling or zero-point energy. The learned potential PET-MAD proposed the starting structures, and gives none of the values. Structures and vibrations are r²SCAN's, without spin, with 0.25 eV of Gaussian smearing and k-points about 0.20 Å⁻¹ apart. Energies are single points on an interpolated mesh that is twice as fine, extrapolated from 0.15 eV of smearing to none, each with a search for lower electronic and magnetic states at 0.41 Å⁻¹. PBEsol and RPBE take those structures, scaled to their own volumes of the crystal. The smooth cutoff's middle is 390 eV in r²SCAN and 360 eV in the others. The vibrations of form 2, form 3 and form 6 were run separately, in 41 minutes on an H100, and aren't among its listed runs.", "lab_check": "This method missed its lab check. The main method differed from 11 measured barriers of a metal's own adatom, on faces of Al, Cu, Ir, Rh and W, by 22% on average (9 too high), and gave no value for 1 more. Our limit for passing is 20%. Vacancies, formation energies and compounds' faces are unchecked.", "our_tests": "In r²SCAN, on pure metals, larger slabs moved 47 defects' easiest barriers on average by 5% of their mean size (0.29 eV at most, and 8 by over 10%), their formation energies by 10% (0.22 eV, and 22), and 39 activation energies by 4% (0.28 eV, and 7). Denser k-points moved barriers and activation energies by under 1% on average, and δD's prefactor by up to twofold. Compounds' faces weren't tested so. A search can miss a lower form or route. ", "about": "As this defect travels it carries 1 Si atom with it. A migration barrier is the highest saddle of the lowest route found on which the defect advances without end, over the lowest form that has the same atoms, which needn't lie on that route. How much it carries depends on its number too, so the activation energy adds its formation energy, with atoms taken from or given to the bulk. That is an effective energy at 300 °C, with the chemical potentials that the bulk's single defects set at the exact composition. δD is its number per area in equilibrium, with its vibrations' entropy, times its diffusion coefficient and an atom's volume, on a terrace with no steps or thermal expansion. Neither δD nor the activation energy is given where it forms for under 0.15 eV in this slab, since a face with so cheap a defect wouldn't stay in this form. Rates are from classical harmonic transition-state theory, with the forms in equilibrium with each other, and are poor for barriers under about 0.15 eV. All methods use r²SCAN's vibrations of all the free atoms, in which any mode under 0.3 THz counts as that, but for a saddle's unstable one. Diffusion is that of a walk on the listed hops. A hop with no prefactor of its own takes that of r²SCAN's limiting one, and a form with no vibrations of its own takes the entropy of r²SCAN's lowest. The walk's count of parallel paths can be threefold off. The temperatures stand for a working chip, an accelerated test and the hottest step in making its wiring, at zero pressure. The current's force isn't calculated here. Lengths are in Å, volumes in Å³, charges in e and moments in μB. Directions have three indices. Bader charges are rough, and are left out where the program found their basins unstable.", "search": {"about": "The potential tried the extra atom's hops, alone and in exchange with a neighbour. The defect could have at most two further misplaced atoms or empty sites, within about 5 Å, and no deeper than 1.6 Å. It sought no saddle over 7 eV. r²SCAN screened the likely hops by single points, and refined the lowest routes by climbing-image elastic bands.", "on the potential": {"forms": 31, "elastic bands": 416}, "in r²SCAN": {"single points": 28, "relaxations": 11, "elastic bands": 11}}, "supercell": [[4.9981, 14.5252, 0.0], [-8.5377, 7.2626, 0.0], [0.0, 0.0, 23.0]], "top layers of the clean face, in r²SCAN": {"Si": {"mean Bader charge": 0.71}, "Pd": {"mean Bader charge": -0.43}}, "forms, with energies over each method's lowest": [{"form": 1, "energy, eV": {"r²SCAN": 0.0, "PBEsol": 0.0, "RPBE": 0.01}, "in r²SCAN": {"parts": [{"part": "Si adatom", "height over the top": 1.39, "straight beneath": "no atom", "neighbours": {"Pd": "2 at 2.36, 1 at 2.37"}, "Bader charge": 0.74}], "structure": {"elements, in order": "Si12Pd30Si25Pd42", "positions": [[-2.7065, 14.1175, 6.5], [0.4862, 3.4548, 7.6882], [-5.2056, 8.2965, 7.6882], [-4.3726, 12.159, 8.8763], [4.6514, 14.1175, 6.5], [-0.6936, 10.7174, 7.6882], [2.1523, 8.2965, 7.6882], [2.9853, 12.159, 8.8763], [-1.5266, 6.8549, 6.5], [-1.8735, 17.98, 7.6882], [0.9724, 15.5591, 7.6882], [-3.1927, 4.8964, 8.8763], [-7.2982, 8.7197, 6.5698], [-5.4926, 10.8423, 7.0059], [-5.0461, 13.6566, 7.0592], [-2.7863, 11.7343, 7.0592], [0.7134, 6.0841, 7.4352], [-2.6467, 8.9424, 7.4352], [-2.7863, 14.0237, 8.9461], [-7.1587, 8.8837, 9.3822], [-6.7121, 11.6981, 9.4355], [-4.4524, 9.7758, 9.4355], [0.0597, 8.7197, 6.5698], [1.8653, 10.8423, 7.0059], [2.3118, 13.6566, 7.0592], [-3.9661, 18.9969, 7.0592], [-0.4664, 13.3467, 7.4352], [-3.8265, 16.205, 7.4352], [4.5716, 14.0237, 8.9461], [0.1992, 8.8837, 9.3822], [0.6458, 11.6981, 9.4355], [2.9055, 9.7758, 9.4355], [-1.1202, 15.9823, 6.5698], [0.6854, 18.1049, 7.0059], [-3.8662, 6.394, 7.0592], [-1.6064, 4.4717, 7.0592], [-6.6444, 6.0841, 7.4352], [-1.4668, 1.6798, 7.4352], [-1.6064, 6.7611, 8.9461], [-0.9807, 16.1463, 9.3822], [-0.5341, 18.9607, 9.4355], [1.7256, 17.0384, 9.4355], [-2.3345, 8.808, 9.9352], [0.5182, 6.3485, 9.9845], [-6.1225, 10.1252, 11.2407], [-5.0718, 14.1128, 12.3899], [-2.4185, 11.5636, 12.5307], [-7.5449, 8.2423, 13.866], [-6.814, 12.1942, 14.5526], [-3.6739, 9.9291, 14.4492], [-3.5076, 16.0727, 9.9523], [-0.6633, 13.6114, 9.9934], [1.2377, 10.1279, 11.2468], [2.2643, 14.0845, 12.4351], [-3.6059, 18.8371, 12.57], [-0.168, 8.2376, 13.8729], [0.6101, 12.2181, 14.5504], [-4.8166, 17.3105, 14.4394], [-1.1499, 1.5516, 9.9374], [-6.8371, 6.3525, 9.9794], [0.0542, 17.3847, 11.2398], [-3.9052, 6.8158, 12.4374], [-1.2519, 4.3055, 12.5799], [-1.3272, 15.5417, 13.8843], [-5.5883, 4.9727, 14.541], [-2.4757, 2.7331, 14.4466], [5.2997, 6.427, 15.9343], [-2.1443, 11.4015, 9.8941], [-5.471, 14.2361, 9.842], [-4.5565, 11.9828, 11.3984], [-2.5937, 13.9503, 11.8032], [0.1179, 2.2915, 11.8353], [-6.1577, 7.752, 11.8131], [-3.825, 9.3041, 12.0588], [1.157, 4.8978, 12.1136], [-5.9502, 10.1289, 13.7084], [-4.3108, 12.3559, 14.2885], [-2.5148, 7.8983, 14.107], [-0.4083, 5.9212, 14.2779], [-5.2593, 7.3231, 14.3874], [-0.1001, 3.1485, 14.4662], [-3.319, 18.664, 9.9032], [1.8976, 14.2438, 9.8632], [2.8019, 11.9834, 11.3674], [4.7646, 13.9417, 11.7573], [-1.0622, 9.539, 11.829], [1.2048, 7.76, 11.8143], [-4.9929, 16.5765, 12.0577], [-0.0343, 12.1578, 12.1063], [1.4087, 10.1094, 13.7272], [3.0356, 12.3872, 14.1782], [-3.7153, 15.1914, 14.184], [-1.5874, 13.1946, 14.3281], [2.1103, 7.2568, 14.3742], [-1.3023, 10.4317, 14.4366], [-0.9625, 4.1467, 9.9106], [-4.2713, 6.9763, 9.873], [-3.3787, 4.7129, 11.3779], [-1.3966, 6.6555, 11.7611], [-2.2382, 16.8172, 11.851], [0.0174, 15.0132, 11.8219], [2.3562, 16.5675, 12.0553], [-1.2113, 19.4266, 12.0961], [0.2357, 17.3982, 13.7075], [-3.1412, 5.1141, 14.1864], [3.6365, 15.1739, 14.1129], [-2.7567, 20.4486, 14.2546], [0.9018, 14.5562, 14.4014], [-2.4404, 17.686, 14.4941]]}}}, {"form": 2, "energy, eV": {"r²SCAN": 0.0, "PBEsol": 0.0, "RPBE": 0.01}, "in r²SCAN": {"parts": [{"part": "Si adatom", "height over the top": 1.39, "straight beneath": "no atom", "neighbours": {"Pd": "2 at 2.36, 1 at 2.38"}}], "its vibrations' entropy over form 1's, in k": -0.1, "its share of these defects at 300 °C": 0.46}}, {"form": 3, "energy, eV": {"r²SCAN": 0.12, "PBEsol": 0.22, "RPBE": 0.0}, "in r²SCAN": {"parts": [{"part": "Si on Pd's site", "site's depth under the top": 0.3}, {"part": "Pd adatom", "height over the top": 1.05, "straight beneath": "no atom", "neighbours": {"Si": "1 at 2.26, 2 at 2.38", "Pd": "1 at 2.74"}}], "the parts' distances from each other, from an antisite's lattice site": [1.7], "other atoms far off any site, with that distance": [["Si", 0.62]], "its vibrations' entropy over form 1's, in k": -1.3, "its share of these defects at 300 °C": 0.01}}, {"form": 4, "energy, eV": {"r²SCAN": 0.24, "PBEsol": 0.26, "RPBE": 0.22}, "in r²SCAN": {"parts": [{"part": "Si adatom", "height over the top": 1.06, "straight beneath": "Pd, 8.5 down", "neighbours": {"Pd": "1 at 2.33, 1 at 2.38, 1 at 2.41", "Si": "1 at 2.40"}}], "other atoms far off any site, with that distance": [["Si", 0.65]]}}, {"form": 5, "energy, eV": {"r²SCAN": 0.25, "PBEsol": 0.27, "RPBE": 0.22}, "in r²SCAN": {"parts": [{"part": "Si adatom", "height over the top": 1.06, "straight beneath": "Pd, 8.5 down", "neighbours": {"Pd": "1 at 2.33, 1 at 2.38, 1 at 2.41", "Si": "1 at 2.40"}}]}}, {"form": 6, "energy, eV": {"r²SCAN": 0.27, "PBEsol": 0.36, "RPBE": 0.16}, "in r²SCAN": {"parts": [{"part": "Si adatom", "height over the top": 0.92, "straight beneath": "no atom", "neighbours": {"Pd": "1 at 2.35, 1 at 2.38, 1 at 2.45", "Si": "1 at 2.47"}}], "other atoms far off any site, with that distance": [["Si", 0.84], ["Si", 0.76]], "its vibrations' entropy over form 1's, in k": -0.5}}, {"form": 7, "energy, eV": {"r²SCAN": 0.27, "PBEsol": 0.36, "RPBE": 0.16}, "in r²SCAN": {"parts": [{"part": "Si adatom", "height over the top": 0.93, "straight beneath": "no atom", "neighbours": {"Pd": "1 at 2.35, 1 at 2.38, 1 at 2.45", "Si": "1 at 2.47"}}], "dumbbell": "Si and Si share Si's site, 2.47 Å apart.", "other atoms far off any site, with that distance": [["Si", 1.17], ["Pd", 0.71], ["Si", 0.66], ["Si", 0.66], ["Si", 0.65], ["Pd", 0.62], ["Pd", 0.6]]}}], "hops, with energies likewise": [{"hop": 1, "from form": 2, "to form": 1, "moves": ["Pd goes 0.47 Å", "Pd goes 0.43 Å", "Pd goes 0.43 Å", "Pd goes 0.43 Å", "Pd goes 0.42 Å"], "saddle, eV": {"r²SCAN": 0.06, "PBEsol": -0.02, "RPBE": 0.03}}, {"hop": 2, "from form": 4, "to form": 2, "moves": ["Si goes 2.01 Å"], "saddle, eV": {"r²SCAN": 0.34, "PBEsol": 0.31, "RPBE": 0.3}}, {"hop": 3, "from form": 1, "to form": 5, "moves": ["Si goes 2.01 Å"], "saddle, eV": {"r²SCAN": 0.33, "PBEsol": 0.31, "RPBE": 0.3}}, {"hop": 4, "from form": 5, "to form": 7, "moves": ["Si goes 1.85 Å", "Si goes 1.02 Å, from Si's site to off the sites"], "saddle, eV": {"r²SCAN": 0.44, "PBEsol": 0.55, "RPBE": 0.37}}, {"hop": 5, "from form": 6, "to form": 4, "moves": ["Si goes 1.84 Å, from Si's site to off the sites", "Si goes 1.02 Å, from off the sites to Si's site"], "saddle, eV": {"r²SCAN": 0.44, "PBEsol": 0.54, "RPBE": 0.36}}, {"hop": 6, "from form": 4, "to form": 1, "moves": ["Si goes 2.18 Å"], "saddle, eV": {"r²SCAN": 0.52, "PBEsol": 0.49, "RPBE": 0.45}}, {"hop": 7, "from form": 7, "to form": 2, "moves": ["Si goes 3.55 Å"], "saddle, eV": {"r²SCAN": 0.68, "PBEsol": 0.7, "RPBE": 0.6}, "r²SCAN Vineyard prefactor from form 1, THz": 10.0}, {"hop": 8, "from form": 1, "to form": 6, "moves": ["Si goes 3.55 Å"], "saddle, eV": {"r²SCAN": 0.68, "PBEsol": 0.7, "RPBE": 0.6}, "r²SCAN Vineyard prefactor from form 1, THz": 9.8}], "directions": {"along [11-2]": {"note": "In r²SCAN the lowest routes run no nearer than 50° to this direction, and count by their component. To go straight that way takes a higher hop.", "the hops in one period of r²SCAN's route, each in some orientation and sense": [8, 5, 6], "limiting hop": {"r²SCAN": 8, "PBEsol": 8, "RPBE": 8}, "migration barrier, eV": {"r²SCAN": 0.68, "PBEsol": 0.7, "RPBE": 0.6, "spread": "0.09 eV, or 14% of their mean size"}, "activation energy, with its formation, eV": {"r²SCAN": 1.37, "PBEsol": 1.53, "RPBE": 1.34, "spread": "0.19 eV, or 14% of their mean size"}, "rates": {"r²SCAN unstable mode, i THz": 3.2, "r²SCAN Vineyard prefactor from form 1, in the fixed cell, THz": 9.8, "prefactor in a method with another limiting hop or lowest form, from r²SCAN's vibrations of those, as used, THz": {"RPBE": 37.0}, "log10 of the passages over one such saddle each way, per second, over the number of defects in the lowest form": {"100 °C": {"r²SCAN": 3.8, "PBEsol": 3.6, "RPBE": 5.4, "spread": 1.8}, "300 °C": {"r²SCAN": 7.0, "PBEsol": 6.9, "RPBE": 8.3, "spread": 1.4}, "400 °C": {"r²SCAN": 7.9, "PBEsol": 7.8, "RPBE": 9.1, "spread": 1.3}}}, "log10 of the defect's own diffusion coefficient at 300 °C, in cm²/s": {"r²SCAN": -7.6, "PBEsol": -7.8, "RPBE": -6.9}, "log10 of δD, in cm³/s": {"100 °C": {"r²SCAN": -29.7, "PBEsol": -31.2, "RPBE": -29.2, "spread": 2.0}, "300 °C": {"r²SCAN": -23.0, "PBEsol": -23.8, "RPBE": -22.7, "spread": 1.1}, "400 °C": {"r²SCAN": -21.2, "PBEsol": -21.8, "RPBE": -20.9, "spread": 0.9}}, "limiting saddle, in r²SCAN": {"moving atoms": [{"element": "Si", "off the straight line": 0.59, "neighbours": {"Pd": "1 at 2.31, 1 at 2.32, 1 at 3.10", "Si": "1 at 2.92"}, "Bader charge": 0.7}], "structure": {"elements, in order": "Si12Pd30Si25Pd42", "positions": [[-2.7065, 14.1175, 6.5], [0.4862, 3.4548, 7.6882], [-5.2056, 8.2965, 7.6882], [-4.3726, 12.159, 8.8763], [4.6514, 14.1175, 6.5], [-0.6936, 10.7174, 7.6882], [2.1523, 8.2965, 7.6882], [2.9853, 12.159, 8.8763], [-1.5266, 6.8549, 6.5], [-1.8735, 17.98, 7.6882], [0.9724, 15.5591, 7.6882], [-3.1927, 4.8964, 8.8763], [-7.2982, 8.7197, 6.5698], [-5.4926, 10.8423, 7.0059], [-5.0461, 13.6566, 7.0592], [-2.7863, 11.7343, 7.0592], [0.7134, 6.0841, 7.4352], [-2.6467, 8.9424, 7.4352], [-2.7863, 14.0237, 8.9461], [-7.1587, 8.8837, 9.3822], [-6.7121, 11.6981, 9.4355], [-4.4524, 9.7758, 9.4355], [0.0597, 8.7197, 6.5698], [1.8653, 10.8423, 7.0059], [2.3118, 13.6566, 7.0592], [-3.9661, 18.9969, 7.0592], [-0.4664, 13.3467, 7.4352], [-3.8265, 16.205, 7.4352], [4.5716, 14.0237, 8.9461], [0.1992, 8.8837, 9.3822], [0.6458, 11.6981, 9.4355], [2.9055, 9.7758, 9.4355], [-1.1202, 15.9823, 6.5698], [0.6854, 18.1049, 7.0059], [-3.8662, 6.394, 7.0592], [-1.6064, 4.4717, 7.0592], [-6.6444, 6.0841, 7.4352], [-1.4668, 1.6798, 7.4352], [-1.6064, 6.7611, 8.9461], [-0.9807, 16.1463, 9.3822], [-0.5341, 18.9607, 9.4355], [1.7256, 17.0384, 9.4355], [-2.3342, 8.8083, 9.9418], [0.5132, 6.3477, 9.9759], [-6.1238, 10.1299, 11.2461], [-5.1068, 14.0984, 12.3612], [-2.4383, 11.5859, 12.5582], [-7.5845, 8.1801, 13.8377], [-6.8994, 12.1065, 14.582], [-3.6664, 10.0759, 14.4311], [-3.5091, 16.074, 9.9455], [-0.6566, 13.61, 9.9678], [1.238, 10.1344, 11.2615], [2.2595, 14.0866, 12.4177], [-3.6084, 18.8238, 12.5675], [-0.2715, 8.197, 13.8326], [0.5183, 12.1602, 14.5816], [-4.8289, 17.3463, 14.4681], [-1.1473, 1.5538, 9.9337], [-6.8377, 6.3502, 9.977], [0.0528, 17.3915, 11.2443], [-3.9288, 6.8133, 12.4407], [-1.2627, 4.3037, 12.5732], [-1.3578, 15.4481, 13.8406], [-5.6543, 4.891, 14.5786], [-2.4981, 2.7332, 14.4427], [3.5731, 7.6354, 16.0576], [-2.1426, 11.4176, 9.9105], [-5.4747, 14.2389, 9.8355], [-4.5531, 11.984, 11.3886], [-2.6037, 13.97, 11.7637], [0.1165, 2.2979, 11.8313], [-6.1599, 7.7561, 11.8026], [-3.8301, 9.3186, 12.0701], [1.152, 4.9109, 12.1197], [-5.9737, 10.0769, 13.7175], [-4.4734, 12.4111, 14.2682], [-2.6229, 7.9119, 14.1496], [-0.4848, 5.8786, 14.2853], [-5.3334, 7.2183, 14.3744], [-0.1245, 3.0979, 14.4716], [-3.3185, 18.6709, 9.9047], [1.9061, 14.2428, 9.8554], [2.8066, 11.9907, 11.3643], [4.7693, 13.9459, 11.7749], [-1.0658, 9.5623, 11.8277], [1.1925, 7.7583, 11.8041], [-5.0066, 16.6078, 12.0825], [-0.0241, 12.1541, 12.1246], [1.3864, 10.0397, 13.758], [2.94, 12.3682, 14.1835], [-3.7474, 15.164, 14.111], [-1.6544, 13.1368, 14.2779], [2.0108, 7.2047, 14.3918], [-1.2943, 10.3863, 14.4585], [-0.9627, 4.1542, 9.9107], [-4.2718, 6.9793, 9.8695], [-3.3746, 4.718, 11.3755], [-1.4319, 6.7031, 11.7844], [-2.2465, 16.8158, 11.8458], [0.0213, 15.0104, 11.7935], [2.3521, 16.5672, 12.0599], [-1.2096, 19.4235, 12.1106], [0.2052, 17.3386, 13.7071], [-3.2172, 5.0877, 14.1944], [3.5932, 15.1441, 14.1277], [-2.8363, 20.3771, 14.2846], [0.8681, 14.491, 14.3684], [-2.454, 17.618, 14.5035]]}}}, "across [11-2]": {"note": "In r²SCAN the lowest routes run no nearer than 40° to this direction, and count by their component. To go straight that way takes a higher hop.", "the hops in one period of r²SCAN's route, each in some orientation and sense": [8, 5, 6], "limiting hop": {"r²SCAN": 8, "PBEsol": 8, "RPBE": 8}, "energies and rates": "the same as along [11-2]", "log10 of the defect's own diffusion coefficient at 300 °C, in cm²/s": {"r²SCAN": -7.5, "PBEsol": -7.6, "RPBE": -6.8}, "log10 of δD, in cm³/s": {"100 °C": {"r²SCAN": -29.6, "PBEsol": -31.1, "RPBE": -29.1, "spread": 2.0}, "300 °C": {"r²SCAN": -22.8, "PBEsol": -23.7, "RPBE": -22.5, "spread": 1.2}, "400 °C": {"r²SCAN": -21.1, "PBEsol": -21.7, "RPBE": -20.8, "spread": 0.9}}}}, "for reference, copper's adatom on (111), calculated alike": {"migration barrier, eV": {"r²SCAN": 0.05, "PBEsol": 0.05, "RPBE": 0.05}, "activation energy, with its formation, eV": {"r²SCAN": 0.94, "PBEsol": 0.99, "RPBE": 0.75}}, "doubts": ["Some of these results are doubtful; see the notes after them."], "notes_on_the_results": {"doubts": ["The crystal distorts easily: one vacancy or antisite can shift half of the bulk cell's atoms by about 0.08 Å or more, so its defects' energies and entropies may depend on the cell more than most crystals' do.", "The perfect crystal is close to unstable: its cell's softest vibration, of 0.4 THz, goes to 0.8i THz when its lengths grow by 1%. So its harmonic entropies and prefactors, and the numbers of defects and rates that rest on them, may be off tenfold or more."]}, "run_times": ["r²SCAN relaxation of the crystal, and its stresses in each functional, in the DFT code (9 atoms): 95 s on 16 vCPUs (AMD EPYC).", "r²SCAN relaxation of the clean face in the DFT code (36 atoms): 16 s on 16 vCPUs (AMD EPYC).", "r²SCAN relaxation, 6 runs (108 to 109 atoms): 11 to 14 s each on one H100.", "r²SCAN single point, with a search for lower electronic states, in the DFT code, 4 runs (108 to 109 atoms): 21 to 24 s each on one H100.", "PBEsol single point, with a search for lower electronic states, in the DFT code, 6 runs (108 to 109 atoms): 12 to 13 s each on one H100.", "RPBE single point, with a search for lower electronic states, in the DFT code, 4 runs (108 to 109 atoms): 12 to 15 s each on one H100.", "r²SCAN vibrations in the DFT code (108 atoms): 266 s on one H100.", "search for forms and paths on a learned potential (109 atoms): 3,157 s on 16 vCPUs (AMD EPYC).", "r²SCAN single points on proposed structures in the DFT code, 5 runs (109 atoms): 428 to 745 s each on 16 vCPUs (Intel Xeon).", "r²SCAN relaxation, 6 runs (109 atoms): 123 to 188 s each on 16 vCPUs (AMD EPYC, Intel Xeon).", "r²SCAN climbing-image elastic band in the DFT code, 8 runs (109 atoms): 528 to 2,244 s each on 16 vCPUs (AMD EPYC, Intel Xeon 6975P-C).", "r²SCAN climbing-image elastic band in the DFT code, 3 runs (109 atoms): 42 to 57 s each on one H100.", "r²SCAN single point, with a search for lower electronic states, in the DFT code, 12 runs (109 atoms): 384 to 823 s each on 16 vCPUs (AMD EPYC, Intel Xeon, Intel Xeon 6975P-C).", "PBEsol single point, with a search for lower electronic states, in the DFT code, 10 runs (109 atoms): 95 to 245 s each on 16 vCPUs (AMD EPYC, Intel Xeon).", "RPBE single point, with a search for lower electronic states, in the DFT code, 12 runs (109 atoms): 97 to 402 s each on 16 vCPUs (AMD EPYC, Intel Xeon, Intel Xeon Platinum 8488C).", "r²SCAN vibrations, for some of the atoms, in the DFT code, 7 runs (109 atoms): 4,340 to 20,956 s each on 16 vCPUs (AMD EPYC, Intel Xeon).", "r²SCAN vibrations, for some of the atoms, in the DFT code, 8 runs (109 atoms): 155 to 167 s each on one H100.", "search for forms and paths on a learned potential (109 atoms): 1,573 s on 32 vCPUs (AMD EPYC).", "r²SCAN single points on proposed structures in the DFT code (109 atoms): 11 s on one H100."]}